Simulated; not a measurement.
{"formula": "NpMo6Se8", "space_group": "R-3", "property": "band gap", "method": {"name": "HSE06, without phonons or spin–orbit coupling", "program": "dft", "known_error": "In our tests HSE06 left no gap in two magnets that are measured to have one of about 1 eV or more."}, "notes": ["The calculation keeps the crystal's symmetry, so it could miss a gap that needs orbitals or charges to order, or atoms to pair.", "The remaining notes are on the crystal's structure and ground state.", "A partly filled 5f shell has several states in r²SCAN, and a calculation can end in one that is up to 0.1 eV per atom above the lowest, with another gap and another ranking of the magnetic orders. In our tests, r²SCAN's volumes for metals with moments on uranium, plutonium or americium ran from 6% too small to 15% too large.", "The ground state's moments on neptunium are the spins alone, without the orbital moments that spin–orbit coupling brings. The real moments on neptunium, and their order, may be quite different, and in many such metals they vanish.", "r²SCAN can give a metal moments that are too large, or that the real one lacks, and can choose the wrong order."], "caution": "The crystal's structure or ground state is in some doubt; see the notes after the results.", "structure": {"cell": {"a": 9.524, "c": 11.966}, "sites": [["Np", "3a", 0, 0, 0], ["Mo", "18f", 0.016, 0.1686, 0.4075], ["Se", "6c", 0, 0, 0.2406], ["Se", "18f", 0.0036, 0.6283, 0.7493]], "relaxed_in": "r²SCAN", "starting_structure": "a calculated one from the Materials Project"}, "values": {"band_gap_eV": 0.0}, "ground_state": {"method": "r²SCAN", "program": "dft", "energy_above_hull_meV_per_atom": 0, "band_gap_eV": 0.0, "band_gap_with_spin_orbit_eV": 0.0, "magnetic_order": "antiferromagnetic", "kind_of_order_is_decided_in_this_method": false}, "notes_on_the_results": {"notes": ["The remaining notes are on the crystal's structure and ground state.", "The magnetic order is undecided, since the states that were compared may fill their orbitals differently.", "The ground state's Fermi level lies about 0.2 eV below a gap of about 0.9 eV, with 2 holes between them for every 30 atoms. DFT can miss strong correlation in the 5f bands of neptunium, so the real states at the Fermi level may be quite different."]}, "run_times": {"this_property": ["HSE06 single point with band energies, with its SCF unconverged, 3 runs (30 atoms, 18 k-points, bands at 16 k-points, spin-polarised): 4.6 to 14 min each on 32 vCPUs (AMD EPYC), summing to 26 min.", "HSE06 single point with band energies (30 atoms, 18 k-points, bands at 16 k-points, spin-polarised): 4.8 h on 32 vCPUs (AMD EPYC).", "PBEsol+U single point, 4 runs (30 atoms, 9 k-points, spin-polarised): 89 s to 21 min each on 4 vCPUs (AMD EPYC), summing to 52 min.", "PBEsol+U single point (30 atoms, 9 k-points, spin-polarised): 9.1 min on 16 vCPUs (AMD EPYC).", "PBEsol+U search for the lowest filling of the orbitals (30 atoms, 9 k-points, spin-polarised, light settings): 20 min on 16 vCPUs (AMD EPYC).", "PBEsol+U single point, with its SCF unconverged, 2 runs (30 atoms, 9 k-points, spin-polarised): 6.0 to 11 min each on 4 vCPUs (AMD EPYC).", "Together these used 178 vCPU-hours."]}}